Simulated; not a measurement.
{"formula": "LaTaCo", "space_group": "P4/nmm", "property": "Bader charges", "method": {"name": "r²SCAN, with Bader's analysis of the density", "program": "our DFT code", "known_error": "In our tests on over 100 crystals, our DFT code's and VASP's mean charges of an element differed by 0.01 e in the median, and by about 0.3 e at most, in perchlorates, where our DFT code's match a calculation with all the electrons."}, "notes": ["A Bader charge is not an oxidation state: in a salt it's usually smaller, and in an alloy it also counts how the atoms share the space.", "Our own script averages the atoms' charges, and gives any maximum of the density on a bond between two like atoms of a non-metal or metalloid to those atoms.", "Electrons between the atoms, as in an electride, count as an atom's unless the density has a maximum there.", "The values leave out spin–orbit coupling.", "The remaining notes are on the crystal's structure and ground state.", "r²SCAN puts the magnetic metals Cr, Fe and Co too low in energy beside many of their compounds, so one that has been made can seem unstable, most of all where that element is among its competing phases."], "structure": {"origin_choice": 2, "cell": {"a": 4.391, "c": 6.516}, "sites": [["La", "2c", 0.25, 0.25, 0.3856], ["Ta", "2a", 0.75, 0.25, 0], ["Co", "2c", 0.25, 0.25, 0.8262]], "relaxed_in": "r²SCAN", "starting_structure": "a calculated one from the Alexandria database"}, "values": {"mean_charges_e": {"La": 0.99, "Ta": 0.7, "Co": -1.7}, "mean_basin_volumes_Å3": {"La": 24.4, "Ta": 17.6, "Co": 20.7}}, "ground_state": {"method": "r²SCAN", "program": "our DFT code", "energy_above_hull_meV_per_atom": 106, "magnetic_order": "none"}, "run_times": {"this_property": ["Our DFT code, r²SCAN single point with Bader charges (6 atoms, 720 k-points): 41 s on 4 vCPUs (Intel Xeon)."]}}